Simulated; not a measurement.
{"formula": "TiSe2", "space_group": "P-3m1", "property": "relaxed structure and ground state", "method": {"name": "vdW-DF-cx", "program": "VASP 6.6.1", "in_general": "The crystal is relaxed with density functional theory in VASP, a plane-wave PAW code, using vdW-DF-cx, a nonlocal van der Waals functional, with spin. DFT starts from a learned potential's guess (PET-MAD or PET-OMat) where that lies near the starting structure, and from the starting structure too where the guess goes far. A few collinear magnetic orders are tried wherever a moment survives, and the relaxation keeps the starting symmetry unless such an order lowers it. All this is at 0 K, for perfectly ordered crystals, without zero-point energy, spin–orbit coupling or a Hubbard U. VASP gives the energies, forces and stresses, and our own optimiser moves the atoms and the cell, with the stress corrected for the finite cutoff."}, "structure": {"cell": {"a": 3.491, "c": 5.94}, "sites": [["Ti", "1a", 0, 0, 0], ["Se", "2d", "1/3", "2/3", 0.2612]], "relaxed_in": "vdW-DF-cx", "starting_structure": "a measured one from the Crystallography Open Database", "before_relaxation": {"space_group": "P-3m1", "cell": {"a": 3.548, "c": 5.998}, "sites": [["Ti", "1a", 0, 0, 0], ["Se", "2d", "1/3", "2/3", 0.25]]}}, "values": {"volume_Å3_per_atom": 20.9, "density_g_per_cm3": 5.45, "formation_energy_eV_per_atom": -1.153, "band_gap_eV": 0.0, "magnetic_order": "none"}, "measured": ["Measured at an unlisted temperature: a = 3.548 Å and c = 5.998 Å (Angewandte Chemie (German Edition) 60, 68, 1948; COD 1537860). The relaxed volume is 4.1% smaller. In the measured cell, the relaxed fractional coordinates put every atom within 0.07 Å of its measured place."], "notes_on_the_results": {"notes": ["Relaxed TiSe₂: space group P-3m1, 3 atoms in the primitive cell, 20.90 Å³ per atom, 5.45 g/cm³", "Neighbours: Ti has 6 Se at 2.54 Å [TiSe₆ octahedron, angles 87 to 93°]. Se has 3 Ti at 2.54 Å. The shortest Ti–Ti distance is 3.49 Å.", "The strongest bonds, judged by their lengths, form layers, and the shortest contact between those is Se–Se at 3.48 Å.", "Formation energy: −1.153 eV per atom, from ω-Ti (space group P6/mmm; vdW-DF-cx puts this form 14 meV per atom lower than hcp Ti) and trigonal Se (space group P3_121).", "Magnetism: no moments. No lower state came from starting with parallel spins.", "Band gap (vdW-DF-cx): none, so it is a metal. The density of states at the Fermi level, averaged over about 0.1 eV, is 0.31 per eV per atom."]}, "run_times": {"this_calculation": ["VASP, vdW-DF-cx single point, 3 runs (3 atoms, light settings): from 22 s (75 k-points, spin-polarised) to 31 s (450 k-points) on 16 vCPUs, summing to 80 s.", "The learned potential PET-OMat, finite-difference Hessian to precondition DFT's relaxation, 2 runs (3 atoms): 12 s each on 4 vCPUs (AMD EPYC).", "VASP, vdW-DF-cx relaxation, 2 runs (3 atoms): 1.9 min (2,025 k-points, 3 steps) and 2.6 min (375 k-points, 7 steps) on 16 vCPUs (AMD EPYC).", "VASP, vdW-DF-cx single point with band energies (3 atoms, 847 k-points, bands at 237 k-points): 45 s on 16 vCPUs (AMD EPYC).", "Together these used 1.8 vCPU-hours."]}}